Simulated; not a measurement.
{"formula": "NaCo2CrF8", "space_group": "Cmmm", "property": "magnetic ground state among collinear orders", "method": {"name": "r²SCAN+U (U = 2.3 eV on Co and 1 eV on Cr)", "program": "dft", "known_error": "On oxides and halides with a U in our tests, it told rightly whether a magnet has a net moment or is an antiferromagnet in 158 of 184, missed measured ordered moments by 0.3 μB on average, and gave an order to 10 of 11 that really have none. Its competing phases and elements may have used any of our builds. Put on one zero, their energies agreed within 0.13 meV per atom in nine of ten, but about one magnetic run in fifty ended in another state."}, "notes": ["The moments are spins alone, and a site's is that within a sphere whose radius is about 0.4 of its atom's shortest bond.", "In our tests on five chlorides and bromides, the gap in r²SCAN with a U was up to 1.5 eV too narrow. We have tested no fluoride, whose gap may be several eV too narrow."], "caution": "Some of these results are doubtful; see the notes after them.", "structure": {"cell": {"a": 6.671, "b": 6.698, "c": 6.404}, "sites": [["Na", "2a", 0, 0, 0], ["Co", "4l", 0, 0.5, 0.2488], ["Cr", "2d", 0, 0, 0.5], ["F", "4i", 0, 0.3175, 0], ["F", "4j", 0, 0.2921, 0.5], ["F", "8o", 0.1968, 0, 0.2837]], "relaxed_in": "r²SCAN+U (U = 2.3 eV on Co and 1 eV on Cr)", "starting_structure": "a calculated one from the Alexandria database"}, "values": {"magnetic_order": "antiferromagnetic", "kind_of_order_is_decided_in_this_method": false, "net_moment_μB_per_formula_unit": 0.0, "site_moments_μB": {"Co": [2.63, -2.63], "Cr": [2.39, -2.39]}, "list_of_orders": [{"order": "the ground state's order (spins opposed in all of the Co–Co pairs at 3.18 Å, none at 3.22 Å, all of the Co–Cr pairs at 3.71 Å and none of the Co–Co pairs at 4.73 Å)", "energy_meV_per_magnetic_atom": -1.9}, {"order": "spins opposed in all of the Co–Co pairs at 3.18 Å, none at 3.22 Å, half of the Co–Cr pairs at 3.71 Å and half of the Co–Co pairs at 4.73 Å", "energy_meV_per_magnetic_atom": -1.6}, {"order": "spins opposed in all of the Co–Co pairs at 3.18 Å, all at 3.22 Å, half of the Co–Cr pairs at 3.71 Å and half of the Co–Co pairs at 4.73 Å", "energy_meV_per_magnetic_atom": -1.6}, {"order": "Co opposed to Cr (spins opposed in none of the Co–Co pairs at 3.18 Å, none at 3.22 Å, all of the Co–Cr pairs at 3.71 Å and none of the Co–Co pairs at 4.73 Å)", "energy_meV_per_magnetic_atom": -0.9}, {"order": "parallel spins", "energy_meV_per_magnetic_atom": 0}]}, "ground_state": {"method": "r²SCAN+U", "program": "dft", "energy_above_hull_meV_per_atom": 24}, "notes_on_the_results": {"notes": ["By their coarse meshes of k-points, the list's energies can be several meV off.", "The magnetic order is undecided, since the lowest states are too close to rank with confidence. One of them has a net moment of 3.0 μB per formula unit, and the values are for another. Spins are opposed in all of the Co–Co pairs at 3.19 Å and in none at 3.22 Å. The spins form alternating (001) layers, 1.6 to 3.2 Å apart.", "This is the lowest state found from 15 collinear starts. The list's distances and energies, per Co or Cr atom, are from rougher runs with fewer k-points, on the structure relaxed from parallel spins. With the two compared states relaxed and with the full k-points, this state lies 2.1 meV per Co or Cr atom below parallel spins. The gap depends on the order: in r²SCAN+U and on the same k-points, another state, with a net moment of 3.0 μB per formula unit, has a gap that is 0.15 eV wider. In the rougher runs, an opposed order at −1.6 meV per Co or Cr atom has a gap in r²SCAN+U that is 0.34 eV wider than parallel spins'. The list leaves out further states, from −1.5 up.", "The electrons with a U may settle in several states, and this is the lowest that a search found in this cell. A run that starts from free atoms' orbitals, with high parallel spins, ends instead in another insulating state. That lies 9 meV per atom above the lowest state that a search of the orbitals finds, with both on a starting guess that a learned potential had relaxed and DFT hadn't."]}}